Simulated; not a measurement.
{"film": "Mo", "face": "Mo(111)", "precursor": "MoO2(acac)2", "co_reactants": ["H2O"], "abbreviations": {"Hacac": "acetylacetone (enol), C5H8O2", "acac": "acetylacetonate, C5H7O2"}, "about": "A calculated cycle of thermal atomic layer deposition (ALD), in growth on one face of the film itself, so it says nothing of nucleation on another material. Its values are calculated, and use a measurement only where they say so. The precursor and the process may never have been tried, and volatility wasn't calculated. * marks an adsorbed species, (g) a gas and (s) a solid. Formulas show which atoms are joined, and no multiple bonds.", "caveat": "In rev-vdW-DF2's tests of this slab with Cl, CO and an adatom, a finer k-mesh than the energies' moved an energy of adsorption by up to 0.03 eV (1.5%), a wider cell (where the site was the same) by 0.010 eV (0.6%), and more held layers by 0.06 eV (3.7%), where the percentages are of those energies' mean size.", "series": ["Thermal ALD on Mo(111) with H2O, in which the metal's precursor changes", "Thermal ALD on Mo(111) from MoO2(acac)2, in which the co-reactant changes", "Thermal ALD from MoO2(acac)2 and H2O, in which the film or its face changes"], "conditions": "MoO2(acac)2 at 10 Pa for 2 s, then H2O at 100 Pa for 10 s, each followed by 5 s in vacuum.", "method": {"slab": "The slab was cut from the crystal at rev-vdW-DF2's lattice (a = 3.149 Å), and is 9.7 Å thick, with its lowest 50% of atoms held. In rev-vdW-DF2 its surface energy is 8% above that of the lowest face that was tried, (110).", "dft": "Plane-wave PAW DFT in our DFT code. Each adsorbed fragment and each step was calculated alone on a slab about 11 to 14 Å wide. Learned potentials proposed poses and paths, and rev-vdW-DF2 gave the structures and the adsorbates' harmonic vibrations. r²SCAN+rVV10, optB88-vdW and RPBE are single points on those. optB88-vdW is close kin to rev-vdW-DF2, so their agreement shows little. RPBE has no dispersion, and can leave a molecule unbound on those structures, which acts as a false barrier to its landing, so its kinetics means little for bulky precursors.", "network": "The steps were listed by rule: the loss of each ligand, the scissions of small fragments, chosen transfers of H and of ligands, and the ways to volatile products. A step outside that list may be faster. A metal complex or silane that any of our cycles doses is taken only in the pose in which it lands, even where a step makes it on the face. Some have a form that is lower by 0.2 to about 2 eV, so such a step can be far too slow. A larger ligand breaks down only by the one or two routes that a rough search with the learned potential PET-MAD found easiest, and takes H in one order. That choice matters: for one Ru precursor, adding other cycles' carbon fragments cut the growth 7 to 600 times, and the precursor's own deposition thousands of times.", "rates": "Harmonic transition-state theory, on the adsorbates' own modes less a saddle's lowest, with those under 50 cm⁻¹ raised to that, and ideal gases with their full entropy. There's no tunnelling, and equivalent paths count once. Diffusion and a molecule's landing in its adsorbed state are assumed to have no barrier. An atom joins or leaves a solid, with no barrier, as a bare adatom. On a flat face a lone one usually lies well above the solid, so the last ligand may leave more easily at a real step or island. A metal atom can also do so with one of the face's O, as at a kink, and in a further run with one halogen. Either can give etching, which may or may not be real. Where DFT's layers of a compound film's own elements, or of Al or Zn, gather into islands, atoms also pass straight between those and the solids, which can speed etching as well as growth, though a step's values are a lone adatom's. Other atoms first have to leave theirs.", "simulation": "Our own mean-field rate equations, with 15 sites a nm² and nothing fitted to measurements, ran from the clean face for up to 100 cycles. Residues can go on building up for thousands, so even a growth that isn't marked as still changing may later fall, or stop. By-products never return, one with a metal, Si or B but no C or H leaves no faster than its vapour pressure in that functional allows (where it isn't also a reactant, and the calculated solids and 100 Pa of O2 can make it up; RPBE's is often many powers of ten above the others', and can give false etching), and the face keeps its structure. In a cycle, residues stay on top and block the face, and a solid that their chemical potentials favour is only noted. The precursor was also run by itself, on the steps that all its cycles on this face share, and once more with its metal's carbides, nitrides, oxides and phosphides free to grow and one atomic layer of the film within reach. Any carbon of its own can also become graphite, with no barrier, in a third such run, and in no other. In those three its own O, and its N except on a nitride, are crowded as its other fragments are. No other solid has a surface of its own, so the model can miss the growth of an oxide that ends a real window. The cycles ended sooner only where they repeated exactly, or were very slow to integrate. Any others are marked as still changing if their deposit varied by over 5% plus 0.005 atoms a nm² in the last 30, unless they swing. A swing's mean can depend on the time steps. Bare foreign adatoms that are under 1e-20 a site name no solid, unless the face also holds islands of them, or bare carbon chains.", "crowding": "A fragment's binding weakens as in DFT's layers of it, or of one with the same two or more atoms other than H, and steeply beyond the densest, which a small cell can make too sharp for a large ligand. Any other, and NH3, is raised by the layer's spreading pressure times its van der Waals footprint, and if it's volatile by at most its binding. Any attraction in DFT's layers is left out, unless single atoms gather into islands. A gas with a calculated vapour pressure counts as volatile above 1e-4 Pa, a sharp switch that can itself start or stop the growth. Only this cycle's own layers lend their curves, so another cycle on this face may crowd the same fragment differently. A molecule that may lie on top of the layer takes almost no room, so one that evaporates slowly can pile up past a layer. A metal complex's saddle is raised as its reactants are, and any other by the mean of its two sides. There are no hydrogen bonds between unlike species, so NH3 and H2O are hindered too much. In 5678 of our rev-vdW-DF2 calculations of a fragment or a saddle in a layer of another, made after this rule was chosen, the mean rise was 0.52 eV, and 0.80 eV by this rule, whose mean error was 0.50 eV (77% of the rises' mean size). 40% of those layers were of O, CO, Cl or F, and 75% on pure metals. A full layer can jam, since a step's products need their whole size in it, which can give a false lack of growth. Growth can be very sensitive to those sizes: making one residue 7% smaller cut one cycle's a hundredfold, and giving fragments that differ only in H their own sizes, in place of one, moved some onsets by over 200 K, in several functionals alike. The model also assumes that H crowds only H, that bare metal atoms crowd only each other, that a co-reactant's own O, N, halogen, Si, B, Al or Zn species crowd only each other (but for O beside a halide or oxide precursor), and that all the rest crowd each other. In DFT's layers those groups do crowd each other. The assumption stands in for a real layer's defects and for reactions on top of it, so the groups' amounts can add up to more than a real face holds. One further run has a single group. Where a layer was calculated in two cells, and its lone fragment binds more strongly in the wider one than in the narrower, that gain is left out, as is any smaller repulsion. MoO and MoOH take MoO2's curve, scaled by their footprints."}, "checks_against_measurements": ["This model missed our pass mark against published processes (70% of each outcome right, and temperatures within 50 K, better than guessing their median and 75% in order). So did an earlier version, whose cases guided its changes. It ran at its own doses, on flat faces, and is fitted to no case, but wasn't built blind to any. Growth counted, self-limited or not, at any temperature that the paper tried, unless one foreign solid stayed favoured. The figures are rev-vdW-DF2's. Its new cases are too few for a pass. Of 6 processes that grew the metal, it grew it in 3, but all of those are just old cases with one more dose. In 6 that grew an oxide or a nitride, it grew no metal, but nothing else either. For 7 precursors, its temperatures of decomposition were a mean 219 K from the published ones (42% of the absolute temperature; +162 K with its sign), or 120 K (23%; +40 K) if their carbon can become graphite, against 85 K for guessing their median. Many of the published ones are only upper bounds, and one is disputed. On the old cases, which are no test of the changes, it grew the metal in 19 of the 24 that did (RPBE in 4, and rev-vdW-DF2 in 2 if every adsorbate crowds every other), and wrongly in 3 of the 11 that didn't. It was off by 78 K (16%; +58 K) in 18 lowest reported temperatures of growth, against 47 K for guessing, and by 267 K (50%; +255 K) in 8 of decomposition, or 126 K (24%; +37 K) with graphite, against 86 K. Temperatures outside 50 to 650 °C count as those ends, and without graphite 9 of the 15 precursors didn't decompose below 650 °C. Most of the processes that grew the metal burn the ligands of Ru, Rh or Ir, and none confirms the model's growth from a chloride, or of a silicide or an aluminide.", "The model also missed our pass mark on published processes for Co, Cu, Ni, Pt, W and four nitrides, with no silicide or aluminide among them. They were listed beforehand, but the model was then changed after runs on closely related cycles, and a few weren't calculated. In rev-vdW-DF2 it grew the metal in 13 of 15 that did (7 if every adsorbate crowds every other, and 4 in RPBE), though two of those were only a Cu precursor's own decomposition. The count stayed at 13 until more of nitrogen's steps were added, which made it 14, but that came after these results had been seen, so the gain is no test. It grew the metal in just 2 of 12 more that had been set aside as poorer tests. It grew a conducting nitride in 2 of 10 that did, and only from 450 °C. Of 28 that gave an oxide, another nitride or nothing, it wrongly grew the conductor in 11 (4 with that crowding), and nothing in 14. With O₂ or O₃ as the only co-reactant, all 12 processes of Co, Cu, Ni and W really gave oxides, but it gave the metal in 7. It was off by a mean 122 K (23% of the absolute temperature; +89 K with its sign) in 11 lowest reported temperatures of growth, most of all on the nitrides, against 79 K for guessing their median. In 11 temperatures of decomposition, many only bounds and none on Cu or Ni, it was off by 264 K (51%; +264 K), or 135 K (26%; +84 K) with graphite, against 66 K. Those figures count as 650 °C the 2 that didn't grow below that, and the 7 that didn't decompose (1 with graphite).", "Against the tabulated enthalpies of 26 whole reactions of 12 precursors (halides, carbonyls and RuO₄), for each molecule of precursor, the mean absolute error was 1.57 eV (47% of the mean size) in rev-vdW-DF2, 1.59 (47%) in r²SCAN+rVV10, 1.94 (57%) in optB88-vdW and 1.76 (52%) in RPBE. Every one was too far uphill in every method, so the methods' spread doesn't show this error. VASP repeated three of them in all but RPBE, and was a further 0.05 to 0.36 eV uphill (2% to 13% of the error). In rev-vdW-DF2, 93 differences between them of over 0.3 eV (5.1 on average) were 15% off, and 95% had the right sign. So rev-vdW-DF2 missed our pass mark (0.5 eV and 15%). For 3 that burn two precursors' ligands, the mean absolute error was 5.53 eV (8.9% of the mean size) in rev-vdW-DF2, 4.46 (7.1%) in r²SCAN+rVV10, 5.67 (9.1%) in optB88-vdW and 4.88 (7.8%) in RPBE. So rev-vdW-DF2 missed our pass mark (the same).", "Against 15 barriers of small molecules on Ru, Rh, Ir and NiAl, derived from measurements (three are those of functionals that match molecular beams, one of them RPBE), the mean absolute error was 0.41 eV (46% of the mean size) in rev-vdW-DF2, 0.50 (55%) in r²SCAN+rVV10, 0.35 (39%) in optB88-vdW and 0.16 (18%) in RPBE. On average rev-vdW-DF2 put the 7 from the gas 0.56 eV (77%) too low, the 5 splittings on the surface 0.29 eV (31%) too low and the 3 recombinations 0.28 eV (22%) too high. In rev-vdW-DF2, 29 differences between them of over 0.2 eV (0.87 on average) were 58% off, and 86% had the right sign. So rev-vdW-DF2 missed our pass mark (0.2 eV and 25%, with differences under 50% off and 85% right in sign). RPBE met it. Trends between faces are barely tested. No measured case had a halogen, a precursor or a large ligand, or was on Mo or a silicide.", "Against 9 binding energies of H, O and small molecules on Ru, Rh and Ir, derived from measurements, the mean absolute error was 0.33 eV (29% of the mean size) in rev-vdW-DF2, 0.49 (43%) in r²SCAN+rVV10, 0.33 (29%) in optB88-vdW and 0.29 (25%) in RPBE. In rev-vdW-DF2, all of them were too strong. RPBE's error is mostly that of NH₃ and two alkanes, which it binds too weakly or not at all. In rev-vdW-DF2, 7 differences between them of over 0.2 eV (0.61 on average) were 25% off, and 100% had the right sign. So rev-vdW-DF2 missed our pass mark (0.2 eV and 25%, with differences under 50% off and 85% right in sign). Trends between faces are barely tested. No measured case had a halogen, a precursor or a large ligand, or was on Mo or a compound."], "this_network": {"fragments": 84, "steps": {"with a saddle": 153, "with no saddle on their lowest proposed path": 3, "with an estimated top": 5, "dropped, since a fragment of theirs falls apart by itself": 1, "left out for want of a value": 1}, "layers": 13, "left_out": ["Mo(acac)2* + O* → Mo(CH3C(O)CHC(CH2)O)(acac)* + OH*"]}, "how_steps_are_given": "Each functional's list is the reaction energy and the barrier (electronic, in eV), and log10 of the rate constant per second at 200, 300 and 400 °C. All are for the bare face, and count from reactants that lie apart, so crowding changes them. A rate is the constant times each reactant's coverage, and a landing's is for one site at its dose's pressure. The bonds and the prefactor are rev-vdW-DF2's, and the prefactor goes with the electronic barrier at 300 °C. The lists of fastest steps rank only scissions, chosen transfers and desorption, and not additions or most other reverse steps, which may be faster.", "cycle": {"simulation": "rev-vdW-DF2's at 400 °C", "outcome": "no growth of Mo, with solid MoO2 favoured", "route": "A closed route for one unit of film, which doesn't run at any useful rate. It's pieced together from the commonest steps in any of that simulation's cycles, with a preference for taking up a co-reactant and for ordinary by-products.", "net": {"reaction": "MoO2(acac)2(g) + 1/3 H2O(g) → Mo(s) + 19/3 CO(g) + 11/3 CH4(g)", "electronic energy, and free energy at 200, 300 and 400 °C with each gas at 1 bar, in eV": {"rev-vdW-DF2": [7.15, 0.2, -1.1, -2.39], "r²SCAN+rVV10": [7.67, 0.72, -0.58, -1.87], "optB88-vdW": [7.03, 0.08, -1.22, -2.5], "RPBE": [4.95, -2.0, -3.3, -4.59]}, "agreement": "The functionals agree on the sign at 300 °C, where they differ by up to 2.72 eV, or 175% of its mean size.", "by_other_methods": {"about": "Enthalpy at 298 K, partly from measurement. The gases and the solid's free atoms are in each method, in Gaussians, with rev-vdW-DF2's vibrations. The atoms condense by their elements' measured enthalpies of sublimation (CRC Handbook, 2000), and a compound forms from its elements in rev-vdW-DF2. It has no spin–orbit coupling, whose lowering of a heavy atom would put deposition further downhill. No rate or simulation uses it. Against the tabulated enthalpies of 12 reductions of gaseous halides and oxides by H₂, the mean absolute error was 0.46 eV (20% of the mean size) in ωB97M-V, 0.55 (23%) in ωB97M(2) and 0.35 (15%) in CCSD(T). So ωB97M-V missed our pass mark (0.5 eV and 15%). On the 26 reactions by which the slabs' methods were checked, the mean absolute error was 0.72 eV (21% of the mean size) in ωB97M-V, 0.85 (25%) in ωB97M(2) and 0.32 (9.4%) in CCSD(T). On the 3 that burn ligands, the mean absolute error was 1.68 eV (2.7% of the mean size) in ωB97M-V, 1.68 (2.7%) in ωB97M(2) and 0.32 (2.1%) in CCSD(T) (on the 1 that gave a value). No scored case had Rh or Ir.", "enthalpy_at_25_°C_eV": {"CCSD(T)": 3.12, "ωB97M-V": 2.97, "ωB97M(2)": 3.72}}}, "doses": [{"dose": "MoO2(acac)2", "sum": "MoO2(acac)2(g) + 1/6 MoO2* + 2/3 H* → 7/6 Mo(s) + 19/3 CO(g) + 11/3 CH4(g)", "steps": [{"step": "MoO2(acac)2(g) → MoO2(acac)2*", "rev-vdW-DF2": [-6.98, 0.0, 3.7, 3.6, 3.6], "r²SCAN+rVV10": [-7.83, 0.0, 3.7, 3.6, 3.6], "optB88-vdW": [-6.87, 0.0, 3.7, 3.6, 3.6], "RPBE": [-3.45, 0.0, 3.7, 3.6, 3.6]}, {"step": "MoO2(acac)2* → MoO2(acac)* + acac*", "note": "Its lowest proposed path had no saddle. Any further barrier is the height of a pose on that path over the lowest one.", "rev-vdW-DF2": [-1.28, 0.2, 10.1, 10.6, 11.0], "r²SCAN+rVV10": [-1.36, 0.17, 10.3, 10.8, 11.1], "optB88-vdW": [-1.16, 0.17, 10.4, 10.9, 11.2], "RPBE": [-0.98, 0.15, 10.6, 11.0, 11.3], "log10_prefactor": 12.3}, {"step": "MoO2(acac)* → MoO2* + acac*", "note": "Its lowest proposed path only rose, with no saddle, so the barrier is a lower bound for that path.", "rev-vdW-DF2": [-0.58, 0.55, 7.5, 8.5, 9.2], "r²SCAN+rVV10": [-0.59, 0.65, 6.5, 7.6, 8.5], "optB88-vdW": [-0.58, 0.5, 8.1, 9.0, 9.6], "RPBE": [-0.68, 0.45, 8.6, 9.4, 10.0], "log10_prefactor": 13.4}, {"step": "acac* → CH3C(O)CHC(CH2)O* + H*", "times": "2", "rev-vdW-DF2": [-0.37, 0.37, 10.1, 10.5, 10.8], "r²SCAN+rVV10": [-0.5, 0.35, 10.2, 10.6, 10.9], "optB88-vdW": [-0.38, 0.43, 9.4, 10.0, 10.3], "RPBE": [-0.26, 0.55, 8.1, 8.9, 9.4], "bonds_at_the_saddle": "C–H 1.55 Å", "log10_prefactor": 13.7}, {"step": "CH3C(O)CHC(CH2)O* → CH2C(O)CHC(CH2)O* + H*", "times": "2", "rev-vdW-DF2": [-0.37, 0.24, 11.1, 11.3, 11.5], "r²SCAN+rVV10": [-0.45, 0.22, 11.2, 11.4, 11.6], "optB88-vdW": [-0.3, 0.31, 10.3, 10.7, 10.9], "RPBE": [-0.35, 0.35, 9.9, 10.4, 10.7], "bonds_at_the_saddle": "C–H 1.51 Å", "log10_prefactor": 13.4}, {"step": "CH2C(O)CHC(CH2)O* → CH2C(O)CHC(CH)O* + H*", "times": "2", "rev-vdW-DF2": [0.02, 0.93, 4.6, 6.1, 7.1], "r²SCAN+rVV10": [0.0, 1.04, 3.5, 5.1, 6.3], "optB88-vdW": [0.04, 1.01, 3.8, 5.4, 6.5], "RPBE": [0.04, 0.99, 3.9, 5.5, 6.7], "bonds_at_the_saddle": "C–H 1.63 Å", "log10_prefactor": 14.3}, {"step": "CH2C(O)CHC(CH)O* → CH2C(O)CHC(C)O* + H*", "times": "2", "rev-vdW-DF2": [-0.79, 0.28, 11.2, 11.5, 11.7], "r²SCAN+rVV10": [-0.91, 0.26, 11.4, 11.6, 11.8], "optB88-vdW": [-0.64, 0.46, 9.3, 9.9, 10.3], "RPBE": [-0.56, 0.54, 8.3, 9.1, 9.7], "bonds_at_the_saddle": "C–H 1.49 Å", "log10_prefactor": 13.9}, {"step": "CH2C(O)CHC(C)O* → CHC(O)CHC(C)O* + H*", "times": "2", "rev-vdW-DF2": [0.12, 1.17, 2.6, 4.5, 5.9], "r²SCAN+rVV10": [0.09, 1.28, 1.4, 3.5, 5.0], "optB88-vdW": [0.12, 1.17, 2.6, 4.5, 5.9], "RPBE": [0.16, 1.23, 2.0, 4.0, 5.4], "bonds_at_the_saddle": "C–H 1.85 Å", "log10_prefactor": 14.8}, {"step": "CHC(O)CHC(C)O* → CC(O)CHC(C)O* + H*", "times": "2", "rev-vdW-DF2": [0.1, 0.91, 5.3, 6.7, 7.7], "r²SCAN+rVV10": [0.07, 0.96, 4.8, 6.3, 7.4], "optB88-vdW": [0.19, 1.04, 3.9, 5.6, 6.8], "RPBE": [0.29, 1.05, 3.7, 5.4, 6.6], "bonds_at_the_saddle": "C–H 1.41 Å", "log10_prefactor": 14.7}, {"step": "CC(O)CHC(C)O* → CC(O)CHCO* + C*", "times": "2", "rev-vdW-DF2": [-0.14, 0.93, 4.2, 5.8, 7.0], "r²SCAN+rVV10": [-0.16, 0.97, 3.8, 5.5, 6.7], "optB88-vdW": [-0.19, 1.03, 3.1, 5.0, 6.3], "RPBE": [-0.33, 0.82, 5.4, 6.8, 7.8], "bonds_at_the_saddle": "C–C 2.05 Å", "log10_prefactor": 14.0}, {"step": "CC(O)CHCO* → CHC(C)O* + CO*", "times": "2", "rev-vdW-DF2": [-0.12, 0.75, 5.5, 6.8, 7.8], "r²SCAN+rVV10": [-0.16, 0.75, 5.5, 6.8, 7.8], "optB88-vdW": [-0.04, 0.83, 4.7, 6.2, 7.2], "RPBE": [-0.1, 0.8, 5.0, 6.4, 7.4], "bonds_at_the_saddle": "C–C 1.81 Å", "log10_prefactor": 13.5}, {"step": "CHC(C)O* → CC(C)O* + H*", "times": "2", "rev-vdW-DF2": [0.38, 1.23, 1.1, 3.2, 4.6], "r²SCAN+rVV10": [0.3, 1.25, 0.8, 3.0, 4.5], "optB88-vdW": [0.39, 1.27, 0.6, 2.8, 4.3], "RPBE": [0.46, 1.36, -0.3, 2.0, 3.7], "bonds_at_the_saddle": "C–H 1.60 Å", "log10_prefactor": 13.9}, {"step": "MoO2* → MoO* + O*", "times": "7/6", "rev-vdW-DF2": [0.47, 1.13, 1.3, 3.4, 4.8], "r²SCAN+rVV10": [0.54, 1.25, 0.0, 2.3, 3.9], "optB88-vdW": [0.49, 1.12, 1.4, 3.5, 4.9], "RPBE": [0.42, 0.93, 3.4, 5.1, 6.3], "bonds_at_the_saddle": "Mo–O 2.90 Å", "log10_prefactor": 13.3}, {"step": "MoO* → Mo(s) + O*, as at a kink, with no saddle by assumption", "times": "7/6", "reaction_energy_eV": {"rev-vdW-DF2": -0.01, "r²SCAN+rVV10": -0.02, "optB88-vdW": 0.01, "RPBE": 0.3}}, {"step": "CC(C)O* + O* → CC(O)CO*", "times": "2", "rev-vdW-DF2": [0.86, 1.67, -5.0, -1.9, 0.3], "r²SCAN+rVV10": [0.88, 1.79, -6.3, -2.9, -0.6], "optB88-vdW": [0.85, 1.66, -4.8, -1.8, 0.4], "RPBE": [0.7, 1.54, -3.6, -0.8, 1.3], "bonds_at_the_saddle": "C–O 1.91 Å", "log10_prefactor": 12.8}, {"step": "CC(O)CO* → CCO* + CO*", "times": "2", "rev-vdW-DF2": [-0.69, 0.6, 7.4, 8.5, 9.3], "r²SCAN+rVV10": [-0.59, 0.63, 7.2, 8.3, 9.1], "optB88-vdW": [-0.62, 0.63, 7.1, 8.2, 9.0], "RPBE": [-0.91, 0.51, 8.4, 9.3, 9.9], "bonds_at_the_saddle": "C–C 1.88 Å", "log10_prefactor": 13.8}, {"step": "CCO* → CO* + C*", "times": "2", "rev-vdW-DF2": [0.58, 0.72, 5.8, 7.1, 8.0], "r²SCAN+rVV10": [0.63, 0.75, 5.5, 6.9, 7.8], "optB88-vdW": [0.54, 0.69, 6.2, 7.4, 8.3], "RPBE": [0.52, 0.65, 6.6, 7.7, 8.6], "bonds_at_the_saddle": "C–C 2.15 Å", "log10_prefactor": 13.5}, {"step": "C* + H* → CH*", "times": "11/3", "rev-vdW-DF2": [-0.03, 0.75, 5.6, 7.0, 7.9], "r²SCAN+rVV10": [0.04, 0.82, 4.9, 6.4, 7.4], "optB88-vdW": [-0.02, 0.82, 4.9, 6.4, 7.4], "RPBE": [0.0, 0.77, 5.4, 6.8, 7.8], "bonds_at_the_saddle": "C–H 1.49 Å", "log10_prefactor": 13.6}, {"step": "CH* + H* → CH2*", "times": "11/3", "rev-vdW-DF2": [0.5, 0.77, 4.8, 6.3, 7.2], "r²SCAN+rVV10": [0.56, 0.82, 4.3, 5.8, 6.9], "optB88-vdW": [0.43, 0.84, 4.1, 5.6, 6.7], "RPBE": [0.35, 0.78, 4.7, 6.1, 7.1], "bonds_at_the_saddle": "C–H 1.43 Å", "log10_prefactor": 13.0}, {"step": "CH2* + H* → CH3*", "times": "11/3", "rev-vdW-DF2": [0.08, 0.78, 4.5, 5.9, 6.9], "r²SCAN+rVV10": [0.08, 0.85, 3.8, 5.3, 6.4], "optB88-vdW": [0.07, 0.83, 3.9, 5.4, 6.5], "RPBE": [0.05, 0.82, 4.0, 5.5, 6.6], "bonds_at_the_saddle": "C–H 1.61 Å", "log10_prefactor": 12.8}, {"step": "CH3* + H* → CH4*", "times": "11/3", "rev-vdW-DF2": [0.36, 1.0, 3.0, 5.0, 6.3], "r²SCAN+rVV10": [0.49, 1.17, 1.3, 3.5, 5.1], "optB88-vdW": [0.31, 1.01, 3.0, 4.9, 6.3], "RPBE": [0.09, 0.86, 4.6, 6.2, 7.4], "bonds_at_the_saddle": "C–H 1.59 Å", "log10_prefactor": 13.8}, {"step": "CH4* → CH4(g)", "times": "11/3", "rev-vdW-DF2": [0.18, 0.18, 11.3, 11.5, 11.6], "r²SCAN+rVV10": [0.27, 0.27, 10.4, 10.7, 10.9], "optB88-vdW": [0.2, 0.2, 11.1, 11.3, 11.4], "RPBE": [-0.12, 0.0, 13.0, 13.1, 13.1], "log10_prefactor": 13.1}, {"step": "C* + O* → CO*", "times": "1/3", "rev-vdW-DF2": [0.9, 1.55, -2.9, -0.1, 1.9], "r²SCAN+rVV10": [0.99, 1.65, -4.0, -1.0, 1.2], "optB88-vdW": [0.9, 1.55, -3.0, -0.1, 1.9], "RPBE": [0.62, 1.44, -1.8, 0.8, 2.7], "bonds_at_the_saddle": "C–O 1.76 Å", "log10_prefactor": 13.5}, {"step": "CO* → CO(g)", "times": "19/3", "rev-vdW-DF2": [2.03, 2.03, -5.0, -1.3, 1.3], "r²SCAN+rVV10": [2.18, 2.18, -6.6, -2.6, 0.1], "optB88-vdW": [1.92, 1.92, -3.8, -0.3, 2.1], "RPBE": [1.42, 1.42, 1.5, 4.0, 5.8], "log10_prefactor": 16.6}]}, {"dose": "H2O", "sum": "1/6 Mo(s) + 1/3 H2O(g) → 1/6 MoO2* + 2/3 H*", "steps": [{"step": "H2O(g) → H2O*", "times": "1/3", "rev-vdW-DF2": [-0.77, 0.0, 5.3, 5.2, 5.2], "r²SCAN+rVV10": [-0.89, 0.0, 5.3, 5.2, 5.2], "optB88-vdW": [-0.77, 0.0, 5.3, 5.2, 5.2], "RPBE": [-0.41, 0.0, 5.3, 5.2, 5.2]}, {"step": "H2O* + O* → 2 OH*", "times": "1/3", "rev-vdW-DF2": [-0.44, 0.0, 13.0, 13.1, 13.1], "r²SCAN+rVV10": [-0.56, 0.0, 13.0, 13.1, 13.1], "optB88-vdW": [-0.51, 0.0, 13.0, 13.1, 13.1], "RPBE": [-0.54, 0.0, 13.0, 13.1, 13.1], "bonds_at_the_saddle": "O–H 1.13 Å, H–O 1.32 Å", "log10_prefactor": 13.1}, {"step": "OH* → H* + O*", "times": "2/3", "rev-vdW-DF2": [-0.62, 0.87, 5.6, 7.0, 7.9], "r²SCAN+rVV10": [-0.64, 0.98, 4.5, 6.0, 7.1], "optB88-vdW": [-0.6, 0.94, 4.9, 6.4, 7.4], "RPBE": [-0.4, 1.01, 4.2, 5.7, 6.9], "bonds_at_the_saddle": "O–H 1.35 Å", "log10_prefactor": 14.6}, {"step": "Mo(s) + O* → MoO*, as at a kink, with no saddle by assumption", "times": "1/6", "reaction_energy_eV": {"rev-vdW-DF2": 0.01, "r²SCAN+rVV10": 0.02, "optB88-vdW": -0.01, "RPBE": -0.3}}, {"step": "MoO* + O* → MoO2*", "times": "1/6", "rev-vdW-DF2": [-0.47, 0.66, 5.8, 7.1, 7.9], "r²SCAN+rVV10": [-0.54, 0.71, 5.3, 6.6, 7.6], "optB88-vdW": [-0.49, 0.63, 6.2, 7.3, 8.2], "RPBE": [-0.42, 0.51, 7.4, 8.3, 9.0], "bonds_at_the_saddle": "Mo–O 2.90 Å", "log10_prefactor": 12.9}]}]}, "competing_reactions": {"fastest_steps_of_each_reactant_and_ligand": {"MoO2(acac)2*": [{"step": "MoO2(acac)2* → MoO2(CH3C(O)CHC(CH2)O)(acac)* + H*", "rev-vdW-DF2": [-1.27, 0.3, 10.7, 11.1, 11.4], "r²SCAN+rVV10": [-1.42, 0.31, 10.6, 11.0, 11.3], "optB88-vdW": [-1.08, 0.34, 10.3, 10.8, 11.1], "RPBE": [-0.53, 0.34, 10.4, 10.8, 11.1], "bonds_at_the_saddle": "C–H 1.55 Å", "log10_prefactor": 13.8}, {"step": "MoO2(acac)2* → MoO2(acac)* + acac*", "values": "as above"}, {"step": "MoO2(acac)2* → MoO(acac)2* + O*", "note": "Its top isn't a converged saddle, but is held where a learned potential's was.", "rev-vdW-DF2": [-0.91, 0.5, 7.4, 8.4, 9.2], "r²SCAN+rVV10": [-0.94, 0.49, 7.4, 8.4, 9.2], "optB88-vdW": [-0.79, 0.5, 7.4, 8.4, 9.1], "RPBE": [-0.48, 0.51, 7.2, 8.3, 9.0], "log10_prefactor": 12.8}, {"step": "MoO2(acac)2* → MoO2(acac)2(g)", "rev-vdW-DF2": [6.98, 6.98, -52.7, -39.5, -30.3], "r²SCAN+rVV10": [7.83, 7.83, -61.8, -47.0, -36.7], "optB88-vdW": [6.87, 6.87, -51.6, -38.6, -29.5], "RPBE": [3.45, 3.45, -15.1, -8.5, -3.9], "log10_prefactor": 21.8}], "H2O*": [{"step": "H2O* + O* → 2 OH*", "values": "as above"}, {"step": "acac* + H2O* → Hacac* + OH*", "rev-vdW-DF2": [0.03, 0.15, 11.2, 11.3, 11.4], "r²SCAN+rVV10": [-0.03, 0.2, 10.7, 10.9, 11.1], "optB88-vdW": [-0.01, 0.1, 11.8, 11.8, 11.8], "RPBE": [0.13, 0.14, 10.7, 11.0, 11.2], "bonds_at_the_saddle": "O–H 1.30 Å, O–H 1.15 Å", "log10_prefactor": 12.7}, {"step": "H2O* → OH* + H*", "rev-vdW-DF2": [-1.06, 0.47, 9.2, 9.8, 10.2], "r²SCAN+rVV10": [-1.2, 0.54, 8.5, 9.2, 9.7], "optB88-vdW": [-1.12, 0.47, 9.2, 9.8, 10.2], "RPBE": [-0.94, 0.56, 8.2, 8.9, 9.5], "bonds_at_the_saddle": "O–H 1.32 Å", "log10_prefactor": 13.9}, {"step": "H2O* → H2O(g)", "rev-vdW-DF2": [0.77, 0.77, 7.4, 8.6, 9.5], "r²SCAN+rVV10": [0.89, 0.89, 6.1, 7.6, 8.6], "optB88-vdW": [0.77, 0.77, 7.4, 8.7, 9.5], "RPBE": [0.41, 0.41, 11.2, 11.8, 12.2], "log10_prefactor": 15.4}], "acac*": [{"step": "acac* + H2O* → Hacac* + OH*", "values": "as above"}, {"step": "acac* → CH3C(O)CHC(CH2)O* + H*", "values": "as above"}, {"step": "acac* + O* → CH3C(O)CHC(CH2)O* + OH*", "rev-vdW-DF2": [0.25, 0.78, 5.5, 6.7, 7.5], "r²SCAN+rVV10": [0.14, 0.81, 5.3, 6.5, 7.4], "optB88-vdW": [0.22, 0.84, 4.9, 6.2, 7.1], "RPBE": [0.14, 0.84, 4.9, 6.2, 7.1], "bonds_at_the_saddle": "C–H 1.47 Å, H–O 1.31 Å", "log10_prefactor": 13.6}]}, "the_precursor_alone": {"about": "One dose and purge of the precursor on the clean face at 400 °C, in rev-vdW-DF2's simulation.", "gases_given_off_less_taken_up_per_nm2": {"H2(g)": 18, "CO(g)": 15, "MoO2(acac)2(g)": -2.6}, "left_on_each_nm2": {"C2*": 5.2, "Mo*": 0.97, "O*": 0.32, "CC(C)O*": 0.28, "MoO2*": 0.051}, "one_of_its_routes": "MoO2(acac)2(g) → Mo(s) + 6 CO(g) + 7 H2(g) + 2 C2*", "steps": [{"step": "MoO2(acac)2(g) → MoO2(acac)2*", "values": "as above"}, {"step": "MoO2(acac)2* → MoO2(acac)* + acac*", "values": "as above"}, {"step": "MoO2(acac)* → MoO2* + acac*", "values": "as above"}, {"step": "acac* → CH3C(O)CHC(CH2)O* + H*", "times": "2", "values": "as above"}, {"step": "CH3C(O)CHC(CH2)O* → CH2C(O)CHC(CH2)O* + H*", "times": "2", "values": "as above"}, {"step": "CH2C(O)CHC(CH2)O* → CH2C(O)CHC(CH)O* + H*", "times": "2", "values": "as above"}, {"step": "CH2C(O)CHC(CH)O* → CH2C(O)CHC(C)O* + H*", "times": "2", "values": "as above"}, {"step": "CH2C(O)CHC(C)O* → CHC(O)CHC(C)O* + H*", "times": "2", "values": "as above"}, {"step": "CHC(O)CHC(C)O* → CC(O)CHC(C)O* + H*", "times": "2", "values": "as above"}, {"step": "CC(O)CHC(C)O* → CC(O)CHCO* + C*", "times": "2", "values": "as above"}, {"step": "CC(O)CHCO* → CHC(C)O* + CO*", "times": "2", "values": "as above"}, {"step": "CHC(C)O* → CC(C)O* + H*", "times": "2", "values": "as above"}, {"step": "MoO2* → MoO* + O*", "values": "as above"}, {"step": "MoO* → Mo(s) + O*, as at a kink, with no saddle by assumption", "values": "as above"}, {"step": "2 H* → H2*", "times": "7", "rev-vdW-DF2": [0.9, 1.0, 2.9, 4.7, 6.0], "r²SCAN+rVV10": [1.05, 1.12, 1.6, 3.7, 5.1], "optB88-vdW": [0.91, 1.03, 2.6, 4.5, 5.8], "RPBE": [0.9, 1.0, 2.9, 4.7, 6.0], "bonds_at_the_saddle": "H–H 1.21 Å", "log10_prefactor": 13.5}, {"step": "H2* → H2(g)", "times": "7", "rev-vdW-DF2": [0.22, 0.22, 12.4, 12.7, 12.9], "r²SCAN+rVV10": [0.3, 0.3, 11.6, 12.0, 12.3], "optB88-vdW": [0.19, 0.19, 12.8, 13.0, 13.1], "RPBE": [0.03, 0.03, 13.0, 13.1, 13.1], "log10_prefactor": 14.7}, {"step": "CC(C)O* + O* → CC(O)CO*", "times": "2", "values": "as above"}, {"step": "CC(O)CO* → CCO* + CO*", "times": "2", "values": "as above"}, {"step": "CCO* → C2* + O*", "times": "2", "rev-vdW-DF2": [-1.1, 0.66, 6.5, 7.6, 8.5], "r²SCAN+rVV10": [-1.18, 0.64, 6.6, 7.8, 8.6], "optB88-vdW": [-1.12, 0.63, 6.7, 7.9, 8.7], "RPBE": [-0.87, 0.75, 5.5, 6.8, 7.8], "bonds_at_the_saddle": "C–O 1.70 Å", "log10_prefactor": 13.4}, {"step": "C* + O* → CO*", "times": "2", "values": "as above"}, {"step": "CO* → CO(g)", "times": "6", "values": "as above"}]}, "by_thermodynamics": {"about": "Each reactant's most favourable overall reaction by itself or with the film, whatever its rate, among the calculated solids and this network's gases, by rev-vdW-DF2's free energy at 300 °C.", "MoO2(acac)2": {"reaction": "22 Mo(s) + MoO2(acac)2(g) → 10 Mo2C(s) + 3 MoO2(s) + 7 H2(g)", "electronic energy, and free energy at 200, 300 and 400 °C with each gas at 1 bar, in eV": {"rev-vdW-DF2": [-9.83, -14.19, -14.71, -15.26], "r²SCAN+rVV10": [-9.15, -13.51, -14.02, -14.58], "optB88-vdW": [-9.86, -14.22, -14.74, -15.29], "RPBE": [-4.79, -9.15, -9.66, -10.22]}, "agreement": "The functionals agree on the sign at 300 °C, where they differ by up to 5.08 eV, or 38% of its mean size."}, "H2O": {"reaction": "1/2 Mo(s) + H2O(g) → 1/2 MoO2(s) + H2(g)", "electronic energy, and free energy at 200, 300 and 400 °C with each gas at 1 bar, in eV": {"rev-vdW-DF2": [-0.71, -0.67, -0.63, -0.59], "r²SCAN+rVV10": [-0.76, -0.72, -0.67, -0.63], "optB88-vdW": [-0.9, -0.86, -0.81, -0.77], "RPBE": [-0.23, -0.19, -0.15, -0.11]}, "agreement": "The functionals agree on the sign at 300 °C, where they differ by up to 0.66 eV, or 117% of its mean size."}}, "decomposition_in_the_gas": {"method": "Single points in Gaussian bases in our DFT code, on PBE0-D3(BJ) structures, for the single steps that a search with the learned potential OrbMol-v2 found likeliest. Saddles have transition-state theory's rates, and bonds that break without one a ceiling, from rejoining at every collision. The rates are for 10 Pa of the vapour in 100 Pa of N2, and are forward ones alone, so less is lost where the products rejoin. Surfaces, chains and routes of several steps aren't counted, and can be far faster. Against 5 measured rates of silanes' and aluminium alkyls' eliminations at high pressure, the rates were off by a mean factor of 18.1 in ωB97M-V, 19.8 in PBE0-D3(BJ) and 86.0 in r²SCAN-D4. As free-energy barriers, in ωB97M-V, 8 differences between them of over 0.2 eV (0.68 on average) were 29% off, and 100% had the right sign. So ωB97M-V missed our pass mark (tenfold, with differences under 50% off and 85% right in sign). No transition metal's rate was checked, nor the slowing at low pressure. These rates aren't in the simulation.", "MoO2(acac)2": {"fastest_at_400_°C": "MoO2(acac)2 → MoO2(CH3C(O)CHC(CH2)O) + Hacac", "log10 of the calculated channels' forward rate per second at 200, 300 and 400 °C": {"ωB97M-V": [-7.6, -4.1, -1.4], "PBE0-D3(BJ)": [-6.2, -2.9, -0.6], "r²SCAN-D4": [-5.9, -2.7, -0.4], "ωB97M(2)": [-8.1, -4.5, -2.0], "CCSD(T)": [-8.0, -4.4, -1.9]}}, "H2O": {"fastest_at_400_°C": "H2O → OH + H", "log10 of a ceiling on the calculated channels' forward rate per second at 200, 300 and 400 °C": {"ωB97M-V": [-45.4, -36.0, -29.4], "PBE0-D3(BJ)": [-44.1, -35.0, -28.5], "r²SCAN-D4": [-44.1, -34.9, -28.5], "ωB97M(2)": [-45.7, -36.3, -29.6], "CCSD(T)": [-45.7, -36.3, -29.6]}}}}, "simulated_growth": {"about": "Simulated every 25 °C. Growth is the metal's atoms a nm² in the last cycle, and counts from 0.15. It's unlimited, as in chemical vapour deposition, if it's over 30 or if a dose of the precursor by itself still deposits over a quarter as much after 200 to 1,900 s of it, on the shared steps, which lack any traps or routes that this cycle's add. That deposit may then still be changing, by tenfold or more. What one reactant deposits otherwise is named at about that share, and etching is a net loss of the metal. Such rates assume an endless supply of gas. Self-limited growth needn't be saturated, since the cycle may clear the residues that stop a reactant by itself. A window is where growth is self-limited, the metal's share of the deposit is within 9 at.% of the film's, the precursor doesn't go on depositing with its residues, and no foreign solid is named. One is named only if it's favoured at the end of every dose (in unlimited growth, of the precursor's), among the elements and the incomplete set of compounds, nearly all binary, that were calculated. The face also has to hold over one atom a nm² of each of its foreign elements, even if only in whole ligands, so a solid may be favoured within a window too. Of several, the one that gains most for each of its atoms is named, though another may be more stable. All four functionals put every checked deposition from a halide, a carbonyl or RuO4 too far uphill, by about half of its enthalpy's mean size, so a lack of growth, or etching, may be false even where they agree.", "doubt": "As the precursor lands, a ligand already lets go of much of its hold on the metal, so its binding includes that, and its first barriers aren't those of the whole molecule. Whether a search finds such a form is partly chance, and can make similar precursors' binding differ by over 2 eV. The precursor's carbon has no sink in the model's main runs, so any that stays shuts the face, and limits the growth by assumption. A lack of deposition by the precursor alone, or a window's upper end, is therefore no sign that it's stable. In the other limit, if its carbon can also become graphite with no barrier, which may be too easy, the precursor alone first goes on depositing at 475 °C in rev-vdW-DF2. Only bare C atoms and chains become graphite, so any other fragments can jam the face, and delay that by over 100 K. MoO3 leaves as fast as its vapour pressure in the model allows at 625 to 650 °C in rev-vdW-DF2; 300 to 350 °C in RPBE. That rate is an upper bound, and the pressure can be several powers of ten off, so any etching, onset or end of growth there is unsure. Up to 400 °C the film is etched as MoO3 in only some functionals (325 to 400 °C in RPBE), so that may be their error. At 325 °C that gas's vapour pressure is about 1e-17 Pa in rev-vdW-DF2, 1e-21 Pa in r²SCAN+rVV10, 1e-19 Pa in optB88-vdW and 1e-6 Pa in RPBE. In rev-vdW-DF2 at 175 to 650 °C the cycles leave over 1.5 units of adsorbed oxide on each nm². Its crowding is from DFT's layers, which from 5 or 6 units a nm² are two storeys of linked oxide, so a real face may go on oxidising. Those curves are unsure among O*, and any oxyhalides keep their footprints. Near or below the simulated amounts of O*, DFT's layers rebuild the face or react, so their saturation is unsure, and a real face may go on reacting.", "rev-vdW-DF2": {"outcomes": {"50 to 225 °C": "no growth of Mo, with solid C favoured", "250 to 625 °C": "no growth of Mo, with solid MoO2 favoured", "650 °C": "etching, with solid MoO2 favoured"}, "°C": [100, 150, 200, 250, 300, 350, 400], "Mo in a cycle": [0, 0, -0.0065, 0, 0, 0, 0], "Mo from the precursor alone, with no sink for its carbon": [0, 0, 0, 0, 0.014, 0, 0], "Mo from the precursor alone, if its residues can form solids, and its carbon graphite, with no barrier": [0.02, 0, 0, 0.011, 0, 0, 0], "C left in broken ligands by its first dose": [14, 12, 11, 8.5, 7.8, 8.1, 11], "at_400_°C_where_the_cycles_give_no_growth": {"left_on_each_nm2": {"O*": 8.8, "MoO2*": 6.8, "Mo*": 0.97}, "most_limiting_step": "None was confirmed. Making H2O* → OH* + H* ten times faster both ways raises the growth a few cycles later from 0.0028 to 0.018, the most of 4 tried that pile up no residue, but that gain fades. Over the last 20 of 200 more cycles the mean growth is 0.0018 with that haste, and 0.0011 without. No other step was followed so long."}}, "r²SCAN+rVV10": {"outcomes": {"50 to 275 °C": "no growth of Mo, with solid C favoured", "300 to 650 °C": "no growth of Mo, with solid MoO2 favoured"}, "°C": [100, 150, 200, 250, 300, 350, 400], "Mo in a cycle": [0, 0, 0, 0, 0, 0, 0], "Mo from the precursor alone, with no sink for its carbon": [0, 0, 0, -0.0057, 0.011, 0, 0], "Mo from the precursor alone, if its residues can form solids, and its carbon graphite, with no barrier": [0, 0.017, 0, 0, 0.025, 0, 0], "still_changing_in_the_last_cycle": "250 °C", "C left in broken ligands by its first dose": [9.1, 14, 13, 11, 8.8, 8.2, 8.8], "at_400_°C_where_the_cycles_give_no_growth": {"left_on_each_nm2": {"O*": 9.5, "MoO2*": 6.5, "Mo*": 0.56}, "most_limiting_step": "None was confirmed. Making H2O* → OH* + H* ten times faster both ways raises the growth a few cycles later from 0.0025 to 0.016, the most of 4 tried that pile up no residue, but that gain fades. Over the last 20 of 200 more cycles the mean growth is 0.0018 with that haste, and 0.0011 without. No other step was followed so long."}}, "optB88-vdW": {"outcomes": {"50 to 225 °C": "no growth of Mo, with solid C favoured", "250 to 650 °C": "no growth of Mo, with solid MoO2 favoured"}, "°C": [100, 150, 200, 250, 300, 350, 400], "Mo in a cycle": [0, 0, 0, 0, 0, 0, 0], "Mo from the precursor alone, with no sink for its carbon": [0.011, 0, 0, 0.012, 0, 0, 0], "Mo from the precursor alone, if its residues can form solids, and its carbon graphite, with no barrier": [0.022, 0.015, 0, 0.081, 0.63, 2.9, 1.7], "C left in broken ligands by its first dose": [14, 13, 11, 8.2, 7.8, 9.1, 12], "at_400_°C_where_the_cycles_give_no_growth": {"left_on_each_nm2": {"O*": 9.6, "MoO2*": 6.4, "Mo*": 1.2}, "most_limiting_step": "None was confirmed. Making H2O* → OH* + H* ten times faster both ways raises the growth a few cycles later from 0.0029 to 0.018, the most of 4 tried that pile up no residue, but that gain fades. Over the last 20 of 200 more cycles the mean growth is 0.00058 with that haste, and 0.0011 without. No other step was followed so long."}}, "RPBE": {"outcomes": {"50 to 175 °C": "no growth of Mo, with solid C favoured", "200 to 300 °C": "no growth of Mo, with solid Mo4O11 favoured", "325 to 400 °C": "etching, with solid Mo4O11 favoured", "425 to 650 °C": "etching"}, "°C": [100, 150, 200, 250, 300, 350, 400], "Mo in a cycle": [0, 0, 0, -0.009, -0.062, -0.83, -3.3], "Mo from the precursor alone, with no sink for its carbon": [0, 0, 0, 0, 0.023, 0, 0], "Mo from the precursor alone, if its residues can form solids, and its carbon graphite, with no barrier": [0, 0, 0, 0, 0.021, 0.55, 1.6], "still_changing_in_the_last_cycle": "175 °C", "C left in broken ligands by its first dose": [7.0, 6.8, 7.6, 6.9, 6.7, 6.5, 7.3], "at_300_°C_where_the_cycles_give_no_growth": {"left_on_each_nm2": {"O*": 2.4, "MoO3*": 2.0, "MoO2*": 1.9, "Mo*": 1.1}}}, "rev-vdW-DF2, if every adsorbate crowds every other": {"50 to 75 °C": "no growth of Mo, with solid MoO2 favoured", "100 to 250 °C": "no growth of Mo, with solid C favoured", "275 to 625 °C": "no growth of Mo, with solid MoO2 favoured", "650 °C": "etching, with solid MoO2 favoured"}}, "one_simulated_cycle": {"about": "Cycle 100 of rev-vdW-DF2's simulation at 400 °C, on each nm². Only the largest amounts are given.", "doses": [{"dose": "MoO2(acac)2", "gases_given_off_less_taken_up": {}, "left_after_its_purge": {"O*": 8.8, "MoO2*": 6.8, "Mo*": 0.97}}, {"dose": "H2O", "gases_given_off_less_taken_up": {}, "left_after_its_purge": {"O*": 8.8, "MoO2*": 6.8, "Mo*": 0.97}}]}, "simulated_window_up_to_400_°C": {"rev-vdW-DF2": "none", "r²SCAN+rVV10": "none", "optB88-vdW": "none", "RPBE": "none", "agreement": "No functional has one.", "rev-vdW-DF2, if every adsorbate crowds every other": "none", "rev-vdW-DF2, if the steps whose tops weren't found have no barrier": "none"}}